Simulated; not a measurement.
{"formula": "Rb7Fe2O8", "space_group": "P2_1/c", "property": "magnetic ground state among collinear orders", "method": {"name": "r²SCAN+U (U = 2.5 eV on Fe)", "program": "dft", "known_error": "On oxides and halides with a U in our tests, it told rightly whether a magnet has a net moment or is an antiferromagnet in 158 of 184, missed measured ordered moments by 0.3 μB on average, and gave an order to 10 of 11 that really have none. Its competing phases and elements may have used any of our builds. Put on one zero, their energies agreed within 0.13 meV per atom in nine of ten, but about one magnetic run in fifty ended in another state."}, "notes": ["The moments are spins alone, and a site's is that within a sphere whose radius is about 0.4 of its atom's shortest bond.", "A label such as Fe1 counts that element's sites, in the structure's order.", "In our tests on oxides, the gap in r²SCAN with a U missed measured ones by 0.5 eV on average, and was about as often too wide as too narrow."], "caution": "Some of these results are doubtful; see the notes after them.", "structure": {"cell": {"a": 6.474, "b": 10.442, "c": 20.511, "beta": 93.83}, "sites": [["Rb", "4e", 0.0861, 0.0359, 0.1414], ["Rb", "4e", 0.1022, 0.6705, 0.8001], ["Rb", "4e", 0.21, 0.0531, 0.4506], ["Rb", "4e", 0.291, 0.7053, 0.1435], ["Rb", "4e", 0.2899, 0.1164, 0.9657], ["Rb", "4e", 0.3858, 0.493, 0.2829], ["Rb", "4e", 0.397, 0.1658, 0.6199], ["Fe", "4e", 0.2159, 0.1612, 0.2973], ["Fe", "4e", 0.2219, 0.7173, 0.4752], ["O", "4e", 0.0135, 0.2158, 0.5535], ["O", "4e", 0.0252, 0.581, 0.2249], ["O", "4e", 0.1324, 0.2024, 0.8425], ["O", "4e", 0.2292, 0.6113, 0.5393], ["O", "4e", 0.2962, 0.6448, 0.4054], ["O", "4e", 0.3771, 0.2302, 0.2386], ["O", "4e", 0.3741, 0.0311, 0.3299], ["O", "4e", 0.4029, 0.6728, 0.0051]], "relaxed_in": "r²SCAN+U (U = 2.5 eV on Fe)", "starting_structure": "a calculated one from the Materials Project"}, "values": {"magnetic_order": "ferromagnetic", "kind_of_order_is_decided_in_this_method": true, "net_moment_μB_per_formula_unit": 7.0, "magnetisation_T": 0.24, "site_moments_μB": {"Fe1": 3.05, "Fe2": 2.38, "O1": 0.08, "O2": 0.1, "O3": 0.1, "O4": 0.06, "O5": 0.04, "O6": 0.1, "O7": 0.1, "O8": 0.05}, "list_of_orders": [{"order": "parallel spins", "energy_meV_per_magnetic_atom": 0}, {"order": "spins opposed in all of the Fe2–Fe2 pairs at 5.50 Å, all of the Fe1–Fe2 pairs at 5.76 Å and none at 5.90 Å", "energy_meV_per_magnetic_atom": 1.1}, {"order": "spins opposed in none of the Fe2–Fe2 pairs at 5.50 Å, 1/4 of the Fe1–Fe2 pairs at 5.76 Å and 1/4 at 5.90 Å", "energy_meV_per_magnetic_atom": 1.1}]}, "ground_state": {"method": "r²SCAN+U", "program": "dft", "energy_above_hull_meV_per_atom": 0}, "notes_on_the_results": {"notes": ["By their coarse meshes of k-points, the list's energies can be several meV off.", "This is the lowest state found from 51 collinear starts. The list's distances and energies, per Fe, are from rougher runs with fewer k-points, on the structure relaxed from parallel spins. With the full k-points, and relaxed only where that promised a gain, the best other state lies 1.1 meV per Fe higher. The list leaves out further states, from +1.3 up.", "The electrons with a U may settle in several states, and this is the lowest that a search found in this cell."]}}